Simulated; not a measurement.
{"material": "amorphous Si₇₇Ti₂₃ oxide", "family": "silicate glasses and oxynitrides", "design": {"base": "Si", "second": "Ti", "second_percent": 23, "third": null, "third_percent": 0, "fourth": null, "fourth_percent": 0, "nitrogen": 0}, "nominal_atomic_percent": {"O": 66.67, "Si": 25.67, "Ti": 7.67}, "method": "One cell of this glass, which learned potentials quenched from the melt and DFT then relaxed. One cell's values scatter about the glass's. Springs kept the hot anions from pairing. So fast a quench leaves more disorder than a real glass has, and the composition may really crystallise or unmix. VASP then calculated the cells in r²SCAN+rVV10 at one k-point, without spin. A learned potential proposes how the ions follow a strain or a field, and directions in which it slides are pinned. That can leave one cell's modulus a fifth too high. The moduli are Voigt's averages, an upper bound. Neighbours are counted within 1.32 times the cation's usual distance to its three nearest anions, and their means are over the cations. The mean bond length averages each kind of bond's median. The formation energy is from the elements' crystals and molecules, with no correction. The electrons' responses are plain r²SCAN's. The spectrum is of independent electrons on a finer mesh, with the empty bands raised by HSE06's shift. Tauc's line is fitted where α is 30,000 to 200,000 per cm, and no gap is given where it ends well below the cells' lowest transitions. The index is at 633 nm, from ε∞ in a finite field, with that spectrum's dispersion.", "check_against_measurements": {"summary": "Against measurements on dense films and bulk glasses of oxides and oxynitrides, this method's mean error, and its root-mean-square error in a change, were: density 1% low and 5% (45 cases); Young's modulus 18% low and 21% (29 cases); index 1% high and 3% (34 cases); dielectric constant κ 3% low and 37% (76 cases); Tauc gap 13% low and 23% (31 cases, and 1 with no value). Over amorphous materials of all sorts, they were 1% high and 2% for 50 bond lengths, and 1% high and 13% for 53 coordination numbers. No formation energy or thermal conductivity was compared.", "properties": {"density": {"bar": "met", "least_change_taken_as_resolved": "12%"}, "Young's modulus": {"bar": "missed, with an error in a change of 21% (23% among films), against a bar of 11% and 64% for predicting no change", "least_change_taken_as_resolved": "26%"}, "refractive index": {"bar": "missed, with an error in a change of 4.1% among films, against a bar of 3.5% and 19% for predicting no change", "least_change_taken_as_resolved": "7%"}, "dielectric constant κ": {"bar": "missed, with an error in a change of 37% (45% among films), against a bar of 15% and 90% for predicting no change", "least_change_taken_as_resolved": "57%"}, "Tauc gap": {"bar": "missed, with an error in a change of 23%, against a bar of 9% and 39% for predicting no change", "least_change_taken_as_resolved": "26%"}, "mean bond length": {"bar": "missed, with an error in a change of 2.7% among films, against a bar of 2% and 22% for predicting no change", "least_change_taken_as_resolved": "4%"}, "mean coordination number": {"bar": "missed, with an error in a change of 13% (15% among films), against a bar of 10% and 69% for predicting no change", "least_change_taken_as_resolved": "17%"}}}, "atoms_in_the_cell": {"O": 66, "Si": 26, "Ti": 7}, "density_g_per_cm3": 2.452, "youngs_modulus_gpa": 68.872, "mean_coordination": 4.182, "mean_bond_length_angstrom": 1.672, "formation_energy_ev_per_atom": -3.017, "static_dielectric_constant": 4.885, "refractive_index": 1.591, "tauc_gap_ev": 4.815, "bulk_modulus_gpa": 45.302, "shear_modulus_gpa": 27.624, "electronic_dielectric_constant": 2.476, "hse06_gap_between_levels_at_gamma_ev": 4.737, "failures": [], "structure_from_the_learned_potential": {"cubic_cell_side_angstrom": 11.27, "positions_angstrom": {"O": [[2.422, 7.996, 2.324], [1.968, 0.742, 10.483], [6.904, 9.736, 10.265], [9.458, 5.844, 10.596], [0.668, 3.109, 7.409], [6.771, 1.639, 5.079], [10.549, 9.775, 5.543], [8.719, 0.301, 6.153], [0.058, 0.896, 6.17], [4.804, 3.301, 4.995], [7.642, 6.024, 6.77], [9.079, 2.512, 2.19], [7.993, 3.576, 11.058], [5.562, 6.878, 2.29], [2.372, 2.159, 5.537], [0.507, 7.537, 9.085], [3.032, 5.171, 9.823], [9.476, 5.792, 4.866], [1.147, 3.522, 9.928], [2.754, 9.959, 8.886], [10.512, 3.715, 0.46], [7.136, 7.353, 9.059], [0.206, 9.848, 2.634], [9.852, 7.734, 3.146], [2.116, 0.958, 7.803], [1.892, 0.546, 1.761], [10.889, 1.463, 9.181], [10.165, 10.579, 8.059], [4.002, 9.713, 6.557], [2.563, 4.239, 4.009], [7.604, 5.293, 1.814], [6.429, 10.316, 5.656], [0.352, 2.89, 2.699], [11.041, 7.996, 0.827], [11.227, 10.491, 10.528], [5.001, 8.373, 4.506], [4.897, 3.148, 10.137], [1.858, 9.643, 4.516], [4.221, 0.785, 9.308], [3.572, 1.984, 3.146], [5.903, 7.979, 6.905], [9.082, 9.662, 1.612], [1.784, 9.773, 0.639], [7.308, 7.546, 0.395], [4.332, 1.293, 0.714], [7.286, 4.262, 4.848], [9.215, 8.473, 10.058], [3.053, 7.76, 10.664], [0.239, 5.704, 3.116], [11.006, 1.104, 0.805], [3.853, 10.66, 2.651], [0.342, 7.449, 5.072], [7.159, 6.908, 4.355], [6.342, 2.94, 2.779], [8.066, 11.117, 3.673], [5.625, 5.59, 0.012], [8.825, 0.234, 10.221], [1.369, 9.124, 6.895], [7.187, 11.21, 1.179], [2.254, 4.231, 1.059], [3.141, 7.551, 7.899], [1.049, 6.096, 10.996], [5.517, 5.573, 8.262], [6.468, 1.145, 10.383], [9.934, 3.832, 9.119], [6.82, 9.063, 2.792]], "Si": [[10.201, 11.036, 6.502], [10.256, 0.01, 9.52], [7.617, 8.287, 10.259], [0.984, 0.043, 0.335], [5.354, 9.126, 5.904], [2.705, 0.284, 9.134], [2.846, 9.111, 7.513], [10.371, 8.853, 2.098], [4.934, 1.567, 10.506], [6.122, 7.805, 3.495], [7.387, 11.185, 10.832], [0.698, 8.991, 5.442], [6.546, 6.333, 1.125], [10.577, 2.457, 1.53], [7.885, 5.731, 5.188], [3.336, 2.881, 4.461], [6.306, 3.035, 4.42], [0.019, 2.975, 8.892], [9.418, 4.227, 10.61], [6.534, 6.74, 7.707], [3.49, 0.838, 2.02], [7.473, 0.19, 5.141], [1.794, 4.644, 10.858], [7.774, 10.262, 2.345], [10.607, 6.652, 4.082], [1.306, 1.779, 6.686]], "Ti": [[1.363, 4.361, 2.7], [1.777, 7.972, 0.704], [2.157, 9.838, 2.748], [10.524, 7.291, 10.388], [4.908, 4.88, 9.822], [2.237, 6.946, 9.34], [7.663, 3.481, 1.632]]}}, "structure_relaxed_by_dft": {"cubic_cell_side_angstrom": 11.283, "positions_angstrom": {"O": [[2.414, 8.017, 2.319], [1.924, 0.744, 10.494], [6.899, 9.715, 10.294], [9.49, 5.852, 10.65], [0.604, 3.072, 7.403], [6.82, 1.654, 5.09], [10.555, 9.725, 5.568], [8.745, 0.268, 6.157], [0.071, 0.843, 6.146], [4.808, 3.281, 5.003], [7.638, 6.039, 6.748], [9.1, 2.543, 2.235], [8.012, 3.58, 11.104], [5.536, 6.893, 2.294], [2.356, 2.179, 5.55], [0.568, 7.626, 9.176], [3.04, 5.168, 9.825], [9.473, 5.805, 4.828], [1.142, 3.527, 9.915], [2.743, 9.973, 8.909], [10.541, 3.718, 0.483], [7.198, 7.348, 9.054], [0.212, 9.982, 2.513], [9.964, 7.818, 3.19], [2.09, 0.951, 7.814], [1.904, 0.555, 1.751], [10.873, 1.458, 9.222], [10.202, 10.577, 8.073], [4.017, 9.751, 6.576], [2.571, 4.262, 4.013], [7.578, 5.288, 1.841], [6.437, 10.344, 5.652], [0.379, 2.901, 2.725], [11.084, 8.009, 0.836], [11.208, 10.496, 10.579], [5.0, 8.395, 4.523], [4.923, 3.154, 10.116], [1.798, 9.593, 4.467], [4.188, 0.8, 9.322], [3.554, 1.994, 3.152], [5.928, 8.021, 6.927], [9.07, 9.637, 1.611], [1.822, 9.791, 0.609], [7.306, 7.517, 0.392], [4.335, 1.331, 0.706], [7.275, 4.287, 4.815], [9.236, 8.483, 10.112], [3.103, 7.738, 10.674], [0.238, 5.714, 3.095], [11.004, 1.111, 0.839], [3.857, 10.689, 2.64], [0.358, 7.386, 5.144], [7.166, 6.941, 4.335], [6.334, 2.912, 2.783], [8.079, 11.118, 3.673], [5.601, 5.578, 0.02], [8.814, 0.207, 10.212], [1.397, 9.135, 6.894], [7.21, 11.233, 1.174], [2.267, 4.212, 1.043], [3.179, 7.578, 7.909], [1.056, 6.088, 11.008], [5.511, 5.615, 8.268], [6.457, 1.112, 10.373], [9.935, 3.84, 9.155], [6.791, 9.085, 2.772]], "Si": [[10.223, 11.008, 6.507], [10.258, 11.275, 9.541], [7.634, 8.272, 10.283], [0.962, 0.042, 0.36], [5.366, 9.155, 5.918], [2.675, 0.288, 9.154], [2.866, 9.139, 7.53], [10.412, 8.907, 2.081], [4.937, 1.574, 10.502], [6.107, 7.829, 3.492], [7.381, 11.175, 10.836], [0.695, 8.946, 5.464], [6.524, 6.325, 1.136], [10.598, 2.47, 1.567], [7.883, 5.754, 5.164], [3.327, 2.892, 4.469], [6.313, 3.033, 4.423], [11.276, 2.963, 8.907], [9.438, 4.235, 10.654], [6.553, 6.763, 7.708], [3.496, 0.863, 2.011], [7.498, 0.191, 5.144], [1.797, 4.64, 10.858], [7.775, 10.269, 2.342], [10.642, 6.655, 4.089], [1.285, 1.762, 6.685]], "Ti": [[1.381, 4.379, 2.689], [1.81, 7.999, 0.679], [2.16, 9.867, 2.725], [10.552, 7.309, 10.43], [4.912, 4.89, 9.817], [2.269, 6.957, 9.334], [7.667, 3.477, 1.663]]}}, "run_times": ["melt and quench on the learned potential PET-MAD-S 1.6, 6 runs (99 to 102 atoms): 3,353 to 4,673 s each on 4 vCPUs (AMD EPYC, Intel Xeon).", "r²SCAN+rVV10 relaxation in VASP, 6 runs (99 to 102 atoms): 381 to 1,755 s each on 16 vCPUs (AMD EPYC, Intel Xeon).", "r²SCAN response to a field in VASP, 4 runs (99 to 102 atoms): 995 to 2,394 s each on 16 vCPUs (AMD EPYC, Intel Xeon).", "r²SCAN response to a field in VASP (again, by damped steps, as the Born charges had missed their sum rule), 3 runs (99 to 102 atoms): 1,515 to 1,678 s each on 16 vCPUs (AMD EPYC, Intel Xeon).", "r²SCAN+rVV10 force constants in VASP, 4 runs (99 to 102 atoms): 437 to 678 s each on 16 vCPUs (AMD EPYC, Intel Xeon).", "r²SCAN+rVV10 elastic constants in VASP, 6 runs (99 to 102 atoms): 822 to 1,433 s each on 16 vCPUs (AMD EPYC, Intel Xeon).", "HSE06 levels in VASP, 4 runs (99 to 102 atoms): 139 to 285 s each on 16 vCPUs (AMD EPYC, Intel Xeon).", "r²SCAN optical spectrum in VASP, 4 runs (99 to 102 atoms): 468 to 676 s each on 16 vCPUs (AMD EPYC, Intel Xeon)."]}